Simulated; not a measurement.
{"formula": "Ba2TaOS3", "space_group": "Immm", "property": "optical response and colour of a metal", "method": {"name": "r²SCAN", "program": "dft", "known_error": "In our tests on 21 metals, its reflectance near 633 nm missed the measured one by 4 percentage points in the median, but by 19 to 28 in copper, TiN and AuAl₂, and in an earlier test by 38 in VN."}, "notes": ["The spectrum is that of independent particles, without local fields or spin–orbit coupling. The free electrons' damping isn't calculated, but taken as 0.1 eV. The transitions between bands are smeared by 0.1 eV, and their lifetimes, which would smooth peaks and dips, are left out.", "A reflectance is a flat surface's at normal incidence, and the colour is that of its mirror reflection in daylight. They and ε are means over polarisations. The film is free-standing and has that mean ε, and the sunlight is AM1.5G. The sphere is far smaller than the wavelength, and a value for a range is a mean over photon energy. The dip is the lowest clear local minimum from 390 to 750 nm, and its place is only rough.", "The lowest plasmon is taken as the first energy at which ε₁ rises through zero with an ε₂ under 2, or under 5 if that zero is sharp. The strongest peak of energy loss can lie far higher."], "values": {"unscreened_plasma_energy_of_free_electrons_eV": 2.62, "least_unscreened_plasma_energy_over_polarisations_eV": 0.58, "polarisation_of_plasmon_and_onset": "along b", "lowest_plasmon_eV": 1.54, "interband_onset_eV": 1.13, "width_of_clear_window_above_plasmon_eV": 0.8, "reflectance_percent": {"450 nm": 24, "550 nm": 20, "633 nm": 15, "650 nm": 15}, "permittivity_at_633_nm": {"ε1": 5.5, "ε2": 0.31}, "dip_in_reflectance": {"wavelength_nm": 750, "reflectance_percent": 12}, "interband_ε2": {"0.5 eV": 0.15, "0.75 eV": 0.27, "1 eV": 0.42, "1.25 eV": 0.45, "1.5 eV": 0.29, "2 eV": 0.22, "3 eV": 2.9, "5 eV": 4.7}, "colour_CIELAB": {"L*": 51, "a*": -3, "b*": -9, "C*": 9}, "sunlight_absorbed_by_an_opaque_piece_percent": 73, "daylight_through_a_10_nm_film_percent": 85, "width_of_hyperbolic_range_eV": 1.14, "absorption_of_a_small_sphere_in_water_um2_per_um3": {"400 to 700 nm": 3.4, "700 to 1350 nm": 9.6}, "mean_interband_ε2_from_800_to_2500_nm": 0.34}, "structure": {"cell": {"a": 4.041, "b": 4.905, "c": 16.25}, "sites": [["Ba", "4i", 0, 0, 0.3537], ["Ta", "2a", 0, 0, 0], ["O", "2b", 0, 0.5, 0.5], ["S", "2d", 0.5, 0, 0.5], ["S", "4i", 0, 0, 0.1581]], "relaxed_in": "r²SCAN", "starting_structure": "a calculated one from the Alexandria database"}, "ground_state": {"method": "r²SCAN", "program": "dft", "energy_above_hull_meV_per_atom": 74, "magnetic_order": "none"}, "notes_on_the_results": {"notes": ["The free electrons' plasma energy is 2.62 eV (2.2 along a, 3.9 along b and 0.6 along c). The plasmon is given for light polarised along b, where the crystal conducts best. With the transitions between bands, the lowest plasmon lies at 1.54 eV, where that polarisation's ε₁ rises through zero and ε₂, with the free electrons' part, is 0.82. By axis, the lowest plasmons are: 0.88 eV along a, 1.54 eV along b and none under 8 eV (a zero at 0.19 eV is too damped) along c.", "Up to 8 eV, the mean ε₂ of the transitions between bands has local peaks of 0.53 at 1.2 eV and 8.0 at 6.9 eV. For light polarised along b, the ε₂ of the transitions between bands first reaches 1 at 1.13 eV. It stays under 1 from the plasmon up to 2.34 eV, which is a clear window of 0.80 eV.", "At 633 nm, by axis, ε is 5.2 + 0.15i along a, 3.2 + 0.38i along b and 8.1 + 0.40i along c. Depending on the polarisation, it reflects 15% along a, 8% along b and 23% along c, a contrast of 15 points.", "Between 0.5 and 5 eV, a small sphere of it in water absorbs with its most prominent peak at 1.27 eV, where its cross-section for each volume is 29 μm² per μm³ and ε is −3.3 + 1.5i for the polarisation that absorbs most. The sphere's plasmon needs ε₁ near −3.5 and a small ε₂.", "From 0.3 eV, the lowest energy that is looked at, to 1.44 eV the crystal is hyperbolic: ε₁ is negative for one polarisation and positive for another, and in both larger in size than ε₂. The loss matters least at 0.77 eV, where ε is −1.8 + 1.2i along a, −19 + 3.7i along b and 6.8 + 0.37i along c. Its upper end is set by the negative ε₁, and just beyond it ε is −0.93 + 0.97i along b."]}, "run_times": {"this_property": ["r²SCAN single point with independent-particle optics (7 atoms, 392 k-points, 196-point k-mesh for the optics, 91 bands, k·p interpolation between the k-points): 63 s on 4 vCPUs (AMD EPYC)."]}}